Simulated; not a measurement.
{"formula": "V2GaC", "space_group": "R3m", "property": "electric field gradients and quadrupole couplings", "method": {"name": "r²SCAN", "program": "dft", "known_error": "In our tests on 74 crystals, 83 quadrupole couplings of various elements lay typically 10% from the measured ones, and within 25% four times in five, though small ones can be far off."}, "notes": ["The gradients are for atoms at rest. Vzz is the tensor's principal value of largest size. A coupling is the size of eQVzz/h, for the isotope's tabulated quadrupole moment Q (Stone, IAEA, INDC(NDS)-0833, 2021). A site's number counts its element's sites in the structure's order."], "caution": "Some of these results are doubtful; see the notes after them.", "structure": {"cell": {"a": 2.898, "c": 19.384}, "sites": [["V", "3a", 0, 0, 0], ["V", "3a", 0, 0, 0.2184], ["Ga", "3a", 0, 0, 0.4417], ["C", "3a", 0, 0, 0.6095]], "relaxed_in": "r²SCAN", "starting_structure": "a calculated one from the Alexandria database"}, "values": {"sites": {"V1": {"Vzz_1e21_V_per_m2": 1.32, "asymmetry": 0.0, "isotope": "51V", "quadrupole_coupling_size_MHz": 1.66, "highest_NQR_line_MHz": 0.356}, "V2": {"Vzz_1e21_V_per_m2": 1.62, "asymmetry": 0.0, "isotope": "51V", "quadrupole_coupling_size_MHz": 2.03, "highest_NQR_line_MHz": 0.435}, "Ga": {"Vzz_1e21_V_per_m2": -12.3, "asymmetry": 0.0, "Vzz_axis": "along c", "isotope": "69Ga", "quadrupole_coupling_size_MHz": 50.7, "highest_NQR_line_MHz": 25.4}, "C": {"Vzz_1e21_V_per_m2": 0.22, "asymmetry": 0.0}}}, "ground_state": {"method": "r²SCAN", "program": "dft", "energy_above_hull_meV_per_atom": 15, "magnetic_order": "none"}, "notes_on_the_results": {"notes": ["By Löwdin's projections, Ga's p orbital along the axis of Vzz holds 1.01 electrons, and the two across it 0.68 each on average. These counts move charge from anions to cations, so they compare only between sites with like neighbours, and to about 0.03 electron. In our tests such counts followed large changes of a gradient, but not always those of about 10%.", "At V1, V2 and C, a coarser mesh of k-points may change the gradient by up to a quarter, or by 0.04 × 10²¹ V/m² where it is small.", "The remaining notes are on the crystal's structure and ground state.", "The crystal lies 15 meV per atom above another structure of this formula, one from the Materials Project in space group P6_3/mmc."]}, "run_times": {"this_property": ["r²SCAN single point with electric field gradients, 2 runs (4 atoms): 12 s (10,584 k-points) and 25 s (25,600 k-points) on 16 vCPUs (AMD EPYC).", "r²SCAN single point (4 atoms, 5,488 k-points): 42 s on 4 vCPUs (AMD EPYC).", "Together these used 13 vCPU-minutes."]}}